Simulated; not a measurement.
{"formula": "RbCdP", "space_group": "P6_3/mmc", "property": "orbital make-up of the electronic states", "method": {"name": "r²SCAN+rVV10, with Löwdin's projections of the states", "program": "our DFT code", "known_error": "In our tests on 61 crystals, our DFT code and VASP agreed within 0.05 eV on a centre and 1 point on a share nine times in ten, but another choice of orbitals often changes a share by 10 to 60% of itself, and typically moves a centre by 0.1 eV, or by 0.3 for an early metal's d and 0.7 for a metal's p."}, "notes": ["Our DFT code projects the states on free atoms' orbitals, made orthogonal by Löwdin's method, and our own script averages over energy, so counts and shares are approximate.", "A shell's centre is the mean energy of the middle 80% of its filled states, over all its element's atoms, and its marks are the means around their 10% and 90% points. Its count includes its share of the bonds, so a formally empty shell has one too.", "In our tests against measurement (in arXiv:1505.05245 and arXiv:2007.11150), r²SCAN put the d states of Zn and Cd 1.6 to 3.2 eV too high.", "Energies are from the valence-band top, and states are counted down to −17 eV. A shell may have gaps between its marks, so its centre is a mean and needn't be a level. Weight in a distant band can pull a mark far out, and the centre too.", "The shares of the highest filled and the lowest empty state are means over any states that are degenerate with them. Those within 0.3 eV can differ, since a flatter band nearby can outweigh that state.", "These states are calculated without spin–orbit coupling, which would split Rb 4p."], "caution": "Some of these results are doubtful; see the notes after them.", "values": {"filled_shells": {"Rb 4p": {"electrons_per_atom": 6.0, "centre_eV": -11.81, "lower_mark_eV": -12.0, "upper_mark_eV": -11.6}, "Cd 4d": {"electrons_per_atom": 10.0, "centre_eV": -8.74, "lower_mark_eV": -9.3, "upper_mark_eV": -8.1}, "P 3p": {"electrons_per_atom": 4.7, "centre_eV": -1.79, "lower_mark_eV": -4.6, "upper_mark_eV": -0.7}}, "shares_within_0.3_eV_of_the_valence_band_top_percent": {"P 3p": 87, "Cd 4d": 5, "the rest": 8}, "shares_within_0.3_eV_of_the_conduction_band_bottom_percent": {"P 3p": 10, "Cd 4d": 1, "the rest": 89}, "shares_of_the_highest_filled_state_percent": {"P 3p": 88, "Cd 4d": 6, "the rest": 6}, "shares_of_the_lowest_empty_state_percent": {"Cd 4d": 1, "the rest": 99}}, "structure": {"cell": {"a": 4.4, "c": 10.516}, "sites": [["Rb", "2a", 0, 0, 0], ["Cd", "2c", "1/3", "2/3", 0.25], ["P", "2d", "1/3", "2/3", 0.75]], "relaxed_in": "r²SCAN+rVV10", "starting_structure": "a calculated one, made by putting other elements into a structure from the Materials Project or the Crystallography Open Database and relaxing it with the learned potential PET-OMat"}, "ground_state": {"method": "r²SCAN+rVV10", "program": "our DFT code", "energy_above_hull_meV_per_atom": 13, "magnetic_order": "none"}, "notes_on_the_results": {"notes": ["The highest energy at which Rb 4p holds most of the states is −11.64 eV, and the next band begins 0.85 eV above that.", "At the conduction-band bottom the band is so light that few k-points lie near it, so the shares within 0.3 eV of it may be off by 10 points.", "The rest of the states lies in shells that aren't named, such as most elements' outer s, or in no orbital, as between the atoms. At the conduction-band bottom it is so large that the named shells are a poor description. Most metals' empty p shells aren't projected on, so their neighbours' counts and shares take in part of that weight.", "The remaining notes are on the crystal's structure and ground state.", "The crystal lies 13 meV per atom above another structure of this formula, one from Alexandria in space group P4/nmm.", "At its size, the gap in r²SCAN+rVV10 is typically 20 to 40% too narrow, by our tests, and can be under half the real one."]}, "run_times": {"this_property": ["Our DFT code, r²SCAN+rVV10 single point with density of states (6 atoms, 192 k-points, 1,350-point k-mesh for the density of states): 17 s on 16 vCPUs (Intel Xeon)."]}}